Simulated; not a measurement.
{"formula": "MnNiSi", "space_group": "Pnma", "property": "magnetocrystalline anisotropy and orbital moments", "method": {"name": "r²SCAN with spin–orbit coupling, in the projected form, by second variation, summed by tetrahedra, without the spins' canting", "program": "dft", "known_error": "On 20 ferromagnetic metals in our tests, given their measured structures and orders, it had the measured easy direction for 16 and the anisotropy constant within a factor of two for 10, but another order can reverse its sign. r²SCAN has no unique form for spins that can tilt. On 60 random magnets with small cells, in the DFT code but with smearing, older PAW data and coarser k-meshes, the spin–orbit part in its multicollinear form, which we trust less, differed from the projected form's by a median of 21%, and had the other sign for 6."}, "notes": ["The anisotropy field is 2K/M, the magnetic hardness is √(K/μ₀M²), and the bound on the energy product is for a coercivity as large as that field.", "The anisotropy is for 0 K, and includes the dipolar energy. We haven't tested the orbital moments against measurements.", "The remaining notes are on the crystal's structure and ground state.", "r²SCAN can give a metal moments that are too large, or that the real one lacks, and can choose the wrong order.", "r²SCAN's large moments on Mn made several metals' volumes over 5% too large in our tests."], "values": {"anisotropy_constant_MJ_per_m3": 0.033, "anisotropy_energy_meV_per_magnetic_atom": 0.0074, "easy_axis": "b", "hard_axis": "c", "direction_is_clear_of_the_k_point_error": true, "anisotropy_field_T": 0.084, "magnetic_hardness_parameter": 0.21, "bound_on_the_energy_product_kJ_per_m3": 61, "spin_magnetisation_T": 0.99, "orbital_moments_μB": {"spins along b": {"Mn": 0.015, "Ni": 0.008}, "spins along a": {"Mn": 0.015, "Ni": 0.006}}}, "measured": ["Measured: net moment 0.873 μB/atom."], "structure": {"cell": {"a": 5.933, "b": 3.533, "c": 6.851}, "sites": [["Mn", "4c", 0.0291, 0.25, 0.1714], ["Ni", "4c", 0.1412, 0.25, 0.5602], ["Si", "4c", 0.2629, 0.25, 0.871]], "relaxed_in": "r²SCAN", "starting_structure": "a calculated one from the Materials Project"}, "ground_state": {"method": "r²SCAN", "program": "dft", "energy_above_hull_meV_per_atom": 0, "magnetic_order": "ferromagnetic"}, "notes_on_the_results": {"notes": ["Spin–orbit coupling is added to the collinear state by second variation. In r²SCAN the spin moments within atomic spheres are Mn 3.17, Ni 0.10, Si −0.11 μB.", "The easiest direction is b. Spins along a cost 0.0074 meV per magnetic atom more, and along c, the hardest, 0.0897. The barrier between the first two is K = 0.033 MJ/m³, to within about 0.005 from the k-points and how they are summed.", "In meV per magnetic atom, the energy along a less that along b is made of +0.0051 from spin–orbit coupling in second variation with smearing, +0.0002 from removing the smearing and +0.0022 from the dipolar fields between the atoms (without a sample's shape). Half the change in each element's spin–orbit energy is Mn −0.0052, Ni +0.0089, Si +0.0009. That splits what two elements cause together equally between them, and would add up to the first part if second order were exact.", "Orbital moments are means over a site's atoms, projected on orthogonalised (Löwdin) atomic orbitals, in second variation, and positive where parallel to the atom's spin.", "The dipolar part is summed over the spin density of the run without spin–orbit coupling. It leaves out each atom's field on itself, taking an atom to be all the points that lie nearest to it. With touching spheres as the atoms, it would be +0.0015 meV per magnetic atom, in place of +0.0022.", "In its projected form, r²SCAN sees the spin density only along the direction that is being tested, so a tilt of the spins away from that direction has no exchange field. Symmetry lets the spins cant when they lie along some of these directions. The projected form leaves out the energy of that canting, which can exceed the whole anisotropy, and reverse its sign.", "The finest k-mesh has 2,048 points. The directions' energies are summed on it by tetrahedra, which have no smearing but converge more slowly with the k-mesh. The density, the spin and orbital moments and the elements' shares have a Gaussian smearing of 0.1 eV. The PAW data and the cutoff, of 528 eV, are the defaults of the DFT code."]}, "run_times": {"this_property": ["r²SCAN single point (12 atoms, 256 k-points, spin-polarised): 34 s on 4 vCPUs (Intel Xeon).", "NumPy and SciPy, dipolar sum over the spin density: 8 s on 4 vCPUs (Intel Xeon).", "r²SCAN single point with force-theorem magnetic anisotropy, continued from the converged state (12 atoms, 256 k-points, 2,048-point k-mesh for the non-self-consistent bands, spin-polarised): 5.4 min on 4 vCPUs (Intel Xeon).", "Together these used 24 vCPU-minutes."]}}